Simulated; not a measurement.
{"material": "amorphous Ga₁₀Te₉₀", "family": "selector and phase-change alloys", "design": {"base": "Te", "second": "Ga", "second_percent": 10, "third": null, "third_percent": 0, "fourth": null, "fourth_percent": 0}, "nominal_atomic_percent": {"Ga": 10.0, "Te": 90.0}, "method": "One cell of this glass, which learned potentials quenched from the melt and DFT then relaxed. One cell's values scatter about the glass's. The melts were cooled under a load, which was chosen to bring six trial glasses near their measured densities. So fast a quench leaves more disorder than a real glass has, and the composition may really crystallise or unmix. VASP then calculated the cells in r²SCAN+rVV10 at one k-point, without spin. A cell counts as relaxed if no force is over 0.15 eV/Å. A learned potential proposes how the ions follow a strain or a field, and directions in which it slides are pinned. That can leave one cell's modulus a fifth too high. The moduli are Voigt's averages, an upper bound. Neighbours are counted within 0.4 Å of the sum of their covalent radii but not across four-membered rings, and their means are over the atoms. The mean bond length averages each kind of bond's median. The formation energy is from the elements' crystals and molecules, whose runs had their own cutoff and k-meshes, with no correction. The electrons' responses are plain r²SCAN's. The spectrum is of independent electrons on a finer mesh, with the empty bands raised by HSE06's shift. Tauc's line is fitted where α is 100,000 to 400,000 per cm. The index is at 1550 nm, from that spectrum alone. The index leaves out the defects' absorption, below the Tauc gap or under 0.25 eV in r²SCAN. A nearly gapless cell's index can be a fifth from the others'.", "check_against_measurements": {"summary": "Against measurements on chalcogenide films and glasses, this method's mean error, and its root-mean-square error in a change, were: density 3% low and 4% (32 cases, and 1 with no value); Young's modulus 14% low and 20% (32 cases); index 7% high and 11% (18 cases); dielectric constant κ 4% high and 24% (8 cases, and 2 with no value); Tauc gap 22% low and 29% (27 cases). Over amorphous materials of all sorts, they were 1% high and 2% for 50 bond lengths, and 1% high and 13% for 53 coordination numbers. Between like materials the Tauc gap did no better than predicting no change. There were too few cases to judge dielectric constant κ. No formation energy or thermal conductivity was compared.", "properties": {"density": {"bar": "met", "least_change_taken_as_resolved": "10%"}, "Young's modulus": {"bar": "missed, with an error in a change of 20%, against a bar of 13% and 44% for predicting no change", "least_change_taken_as_resolved": "22%"}, "refractive index": {"bar": "missed, with an error in a change of 11%, against a bar of 3.5% and 22% for predicting no change", "least_change_taken_as_resolved": "13%"}, "mean bond length": {"bar": "missed, with an error in a change of 2.7% among films, against a bar of 2% and 22% for predicting no change", "least_change_taken_as_resolved": "4%"}, "mean coordination number": {"bar": "missed, with an error in a change of 13% (15% among films), against a bar of 10% and 69% for predicting no change", "least_change_taken_as_resolved": "17%"}}, "failed": {"Tauc gap, between like materials": "an error in a change of 29%, against a bar of 9% and 24% for predicting no change"}}, "atoms_in_the_cell": {"Ga": 10, "Te": 90}, "density_g_per_cm3": 5.629, "youngs_modulus_gpa": 21.281, "mean_coordination": 2.44, "mean_bond_length_angstrom": 2.778, "formation_energy_ev_per_atom": 0.012, "bulk_modulus_gpa": 17.01, "shear_modulus_gpa": 8.239, "failures": [], "structure_from_the_learned_potential": {"cubic_cell_side_angstrom": 15.139, "positions_angstrom": {"Ga": [[9.212, 13.726, 9.318], [7.894, 12.131, 6.109], [11.698, 6.405, 10.903], [5.16, 8.504, 12.113], [3.302, 7.399, 14.988], [6.42, 10.555, 9.074], [13.286, 9.952, 6.624], [4.784, 0.539, 2.972], [0.734, 10.894, 4.881], [14.454, 12.802, 9.143]], "Te": [[8.256, 8.247, 1.278], [13.421, 4.658, 10.041], [8.869, 11.252, 8.435], [1.892, 13.018, 2.073], [2.717, 1.287, 12.693], [14.718, 10.983, 10.969], [13.089, 2.661, 2.487], [8.581, 5.278, 8.706], [2.91, 10.285, 3.6], [8.654, 1.534, 0.442], [1.167, 2.803, 4.408], [12.016, 10.511, 11.416], [11.274, 14.034, 0.216], [4.813, 10.295, 7.014], [3.755, 5.564, 7.335], [14.1, 14.289, 13.556], [4.557, 6.182, 13.044], [11.859, 3.436, 6.002], [6.63, 5.978, 6.148], [5.823, 2.895, 15.094], [1.779, 12.705, 8.195], [9.287, 12.937, 13.214], [4.593, 13.456, 4.376], [0.885, 13.578, 4.843], [12.134, 7.575, 6.812], [2.577, 0.644, 1.574], [11.932, 11.451, 0.859], [13.631, 15.001, 1.943], [10.294, 1.917, 4.165], [8.908, 8.433, 12.052], [11.199, 5.412, 14.809], [10.706, 8.234, 14.712], [4.462, 4.149, 9.69], [3.233, 10.067, 11.332], [6.052, 13.994, 6.698], [1.675, 2.152, 8.606], [10.488, 7.828, 9.049], [6.892, 14.618, 10.113], [6.807, 8.116, 10.104], [13.262, 13.919, 4.504], [9.917, 12.901, 4.671], [10.347, 3.078, 8.237], [14.842, 5.958, 2.281], [1.469, 13.871, 12.434], [13.596, 9.982, 3.945], [5.548, 2.793, 3.985], [13.832, 0.046, 10.048], [6.695, 9.61, 13.928], [11.094, 2.592, 11.898], [7.321, 14.894, 2.194], [14.862, 6.777, 9.024], [1.016, 7.86, 13.867], [14.407, 11.411, 14.597], [12.503, 12.266, 7.491], [8.042, 1.166, 5.754], [0.185, 4.617, 6.275], [4.502, 9.651, 0.672], [12.07, 5.578, 2.482], [10.165, 14.974, 7.182], [3.061, 5.68, 1.893], [7.042, 5.517, 0.582], [15.078, 9.048, 0.966], [7.681, 0.301, 12.749], [5.07, 13.783, 13.909], [14.847, 3.29, 14.743], [12.031, 2.402, 14.567], [2.876, 3.502, 0.155], [3.513, 2.255, 5.868], [11.043, 13.781, 11.184], [1.942, 6.308, 10.763], [0.554, 2.901, 12.08], [9.652, 8.508, 3.721], [6.893, 12.632, 0.578], [12.864, 8.095, 12.56], [8.69, 4.11, 2.551], [5.166, 12.121, 10.721], [6.808, 9.965, 5.126], [9.785, 5.085, 12.153], [3.115, 14.94, 9.202], [9.213, 11.308, 2.514], [14.525, 1.047, 7.564], [3.424, 7.926, 9.007], [0.714, 9.813, 7.264], [6.827, 2.919, 8.978], [5.549, 6.959, 3.723], [6.301, 2.937, 12.282], [3.039, 7.669, 4.681], [14.835, 7.145, 4.806], [9.153, 5.846, 4.783], [2.877, 11.968, 14.455]]}}, "structure_relaxed_by_dft": {"cubic_cell_side_angstrom": 15.317, "positions_angstrom": {"Ga": [[9.345, 13.694, 9.342], [8.27, 12.063, 6.017], [11.707, 6.238, 10.815], [5.227, 8.647, 12.274], [3.209, 7.747, 15.032], [6.462, 10.71, 9.059], [13.453, 9.87, 6.566], [4.87, 0.453, 3.057], [0.805, 10.74, 4.766], [14.522, 12.989, 9.229]], "Te": [[8.286, 8.635, 1.113], [13.499, 4.614, 9.765], [8.987, 11.229, 8.466], [1.873, 13.159, 2.088], [2.749, 1.717, 12.851], [14.477, 11.216, 11.31], [13.826, 2.43, 2.754], [8.48, 5.081, 8.955], [2.985, 9.779, 3.637], [8.906, 1.461, 0.42], [0.986, 2.62, 4.11], [11.812, 10.44, 11.519], [11.081, 14.219, 0.067], [4.948, 10.8, 6.852], [3.621, 4.784, 7.377], [14.633, 14.9, 13.964], [4.628, 6.386, 13.308], [11.873, 3.471, 6.724], [6.644, 5.67, 6.451], [5.723, 3.179, 0.382], [1.702, 12.55, 8.457], [9.373, 13.191, 13.387], [4.868, 13.423, 4.229], [1.099, 13.441, 4.824], [12.501, 7.396, 6.854], [2.637, 0.486, 1.651], [12.424, 11.75, 0.503], [13.656, 15.019, 2.245], [10.442, 2.231, 4.544], [8.895, 8.638, 11.962], [11.135, 5.571, 15.168], [10.723, 8.292, 14.679], [4.438, 4.237, 10.006], [3.241, 10.214, 11.519], [6.295, 13.797, 6.6], [1.882, 1.809, 8.905], [10.522, 7.591, 8.861], [7.095, 14.68, 10.265], [6.7, 8.259, 10.095], [13.563, 13.81, 4.756], [10.205, 13.241, 4.723], [10.157, 2.825, 8.729], [14.499, 6.25, 2.175], [1.651, 14.588, 12.229], [13.754, 10.029, 3.918], [5.673, 2.65, 4.226], [13.642, 0.09, 9.688], [7.024, 9.796, 13.832], [11.395, 2.517, 12.366], [7.485, 15.098, 2.203], [15.032, 6.757, 8.959], [0.87, 8.136, 13.93], [14.822, 12.184, 14.11], [12.657, 12.113, 7.614], [8.191, 1.193, 5.808], [15.269, 4.392, 5.953], [4.474, 10.042, 0.478], [11.729, 5.82, 2.627], [10.292, 14.998, 7.218], [2.799, 6.16, 1.792], [7.024, 5.971, 0.918], [14.855, 8.797, 0.925], [7.781, 0.616, 13.114], [5.291, 14.101, 14.058], [14.741, 4.443, 14.17], [12.711, 2.602, 14.835], [2.936, 3.843, 0.309], [3.744, 2.212, 6.343], [11.177, 13.681, 11.235], [1.881, 6.219, 10.83], [0.508, 3.2, 11.964], [9.743, 9.107, 3.685], [7.076, 12.897, 0.489], [12.832, 7.969, 12.49], [8.699, 4.613, 2.878], [5.458, 12.375, 10.826], [7.258, 9.907, 4.981], [9.961, 4.885, 12.298], [3.318, 14.719, 9.521], [9.941, 11.573, 2.264], [15.026, 0.956, 7.445], [3.243, 8.227, 9.481], [0.728, 9.854, 7.246], [6.752, 2.834, 9.414], [5.242, 6.813, 4.259], [6.332, 3.133, 12.904], [3.57, 8.284, 5.928], [15.12, 7.069, 4.813], [9.09, 6.195, 5.117], [3.184, 12.069, 14.363]]}}, "run_times": ["melt and quench on a learned NEP in LAMMPS, and an anneal on PET-MAD-S 1.6, 6 runs (100 atoms): 958 to 1,238 s each on 4 vCPUs (AMD EPYC).", "r²SCAN+rVV10 relaxation in VASP, 6 runs (100 atoms): 982 to 2,662 s each on 16 vCPUs (AMD EPYC, Intel Xeon).", "a step, with no result, 4 runs: 76 to 172 s each on 16 vCPUs (AMD EPYC, Intel Xeon).", "r²SCAN+rVV10 elastic constants in VASP, 6 runs (100 atoms): 1,321 to 2,578 s each on 16 vCPUs (AMD EPYC, Intel Xeon).", "HSE06 levels in VASP, 4 runs (100 atoms): 178 to 684 s each on 16 vCPUs (AMD EPYC).", "r²SCAN optical spectrum in VASP, 4 runs (100 atoms): 689 to 1,056 s each on 16 vCPUs (AMD EPYC)."]}